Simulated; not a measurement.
{"step": "(CH3)2NNH2* → CH3N(CH2)NH2* + H*", "covered_by": "(EtCp)*, 3 in the cell, or 1.9 a nm²", "abbreviations": {"EtCp": "ethylcyclopentadienyl, C7H9"}, "face": "Ru(0001)", "about": "Part of a network of reactions for the thermal atomic layer deposition of Ru on itself. The slab was cut from the crystal at rev-vdW-DF2's lattice (a = 2.711, c = 4.276 Å), and is 6.4 Å thick, with its lowest 50% of atoms held. In rev-vdW-DF2's tests of this slab with Cl, CO and an adatom, a finer k-mesh than the energies' moved an energy of adsorption by up to 0.01 eV (0.5%), a wider cell (where the site was the same) by 0.01 eV (0.6%), and more held layers by 0.07 eV (3.3%), where the percentages are of those energies' mean size.", "method": "Plane-wave PAW DFT in our DFT code. rev-vdW-DF2 made the structures and vibrations, from starts that learned potentials proposed, and r²SCAN+rVV10, optB88-vdW and RPBE are single points on those structures. optB88-vdW is close kin to rev-vdW-DF2, so their agreement shows little. RPBE has no dispersion, so it binds large fragments too weakly, to the slab and to each other. A star marks what is adsorbed. Energies are electronic, with no zero-point energy unless they say so. PET-MAD ran with D3 dispersion. The slab is Ru100, with its lowest 50 atoms held, in a cell of 1.59 nm² by 25 Å, with a dipole correction. Its k-mesh is 2×2 shifted for structures and 3×3 shifted for energies, which are extrapolated from a Gaussian smearing of 0.2 eV. Each energy had a search for lower electronic states. rev-vdW-DF2's also tested for a magnet, and the other methods have spin only where it found one. In a bond or a structure the slab's atoms are marked (s) and the layer's (l), and z is from the slab's highest atom under the layer alone. Atoms count as bonded within 1.22 times the sum of their covalent radii plus 0.1 Å, and hollows of different stacking aren't told apart. Wavenumbers are with the slab held still, so by the reduced mass the stretch of a bond to one of its atoms is too low, by up to about half where that atom is much the lighter. The layer is held still too, so the stretch of a heavy atom's bond to one of its light atoms can be several times too low. The layer's copies are spectators, and whatever the equation names is added to them. Every structure has that same count, which stay whole on the slab but are arranged anew, and its energy is taken against the layer alone, as its own search arranged it, which needn't be the lowest way. What is added can squeeze the spectators into the rest of a small cell, which can cost more than on a wide face at this coverage. Only a metal atom that is added, bare or in a complex, may bond to spectators, and not if one of its ligands is their like. Any other bond to one counts as another species, and so as another step. Whether such a layer would form, or last at a process's temperature, isn't tested here. Each reactant and product is at its lowest found, in a cell of its own with the whole layer.", "the_layer_alone_in_rev-vdW-DF2": {"copies_by_their_bonds": {"C to 1 Ru (×4); C to 2 Ru": 2, "C to 1 Ru (×5)": 1}}, "search": "The learned potential PET-MAD began 18 scans and 40 guesses with the bonds half made, tried tops in 112 further arrangements of the spectators, and refined the lowest. DFT tried 3 of its lowest paths, and a lower one may exist. Moves between sites, of the spectators too, are taken to be faster than the step.", "known_errors": ["Against 15 barriers of small molecules on Ru, Rh, Ir and NiAl, derived from measurements (three are those of functionals that match molecular beams, one of them RPBE), the mean absolute error was 0.41 eV (46% of the mean size) in rev-vdW-DF2, 0.50 (55%) in r²SCAN+rVV10, 0.35 (39%) in optB88-vdW and 0.16 (18%) in RPBE. On average rev-vdW-DF2 put the 7 from the gas 0.56 eV (77%) too low, the 5 splittings on the surface 0.29 eV (31%) too low and the 3 recombinations 0.28 eV (22%) too high. In rev-vdW-DF2, 29 differences between them of over 0.2 eV (0.87 on average) were 58% off, and 86% had the right sign. So rev-vdW-DF2 missed our pass mark (0.2 eV and 25%, with differences under 50% off and 85% right in sign). RPBE met it. Trends between faces are barely tested. No measured case had a halogen, a precursor or a large ligand, or was on Mo or a silicide.", "That check is of clean faces. Among spectators only two values were checked, water's binding among O on Ru and CO's barrier to burning among O on Rh (with 0.44 of a layer, against the measured 0.5), and the mean absolute error was 0.18 eV (20% of the mean size) in rev-vdW-DF2, 0.33 (37%) in r²SCAN+rVV10, 0.18 (21%) in optB88-vdW and 0.27 (30%) in RPBE. These are too few for a pass.", "A lower arrangement may exist. A fragment that is no step's reactant has seldom had such a start.", "Of 161 random states and tops on covered faces, a search twice as long from another seed found one lower by over 0.1 eV for 29 (18%), by 1.12 eV at most, and only a higher one for 25. It found one for 1 of the 2 that had none.", "In 14 random cases with no spin in the narrower cells, VASP's r²SCAN+rVV10 gave the saddles' heights over their two ends within 0.008 eV of this program's on average (1.0% of their mean size), and 0.04 eV at worst."], "outcome": "The top is a saddle that was converged on DFT's forces, with a negative curvature along its mode. DFT relaxations from its two sides gave the structures before and after it. Those could stop at 0.05 eV/Å, so either may be a shelf and no true minimum.", "top_above_the_reactants_eV": {"covered": {"rev-vdW-DF2": 0.72, "r²SCAN+rVV10": 0.72, "optB88-vdW": 0.81}, "clean": {"rev-vdW-DF2": 0.55, "r²SCAN+rVV10": 0.54, "optB88-vdW": 0.66, "RPBE": 0.7}}, "top_above_the_free_molecule_eV": {"covered": {"rev-vdW-DF2": -0.42, "r²SCAN+rVV10": -0.59, "optB88-vdW": -0.42, "RPBE": 1.37, "range": "1.96 eV, 280% of their mean size (0.17 eV without RPBE)", "signs": "differ, but only by RPBE's"}, "clean": {"rev-vdW-DF2": -1.26, "r²SCAN+rVV10": -1.52, "optB88-vdW": -1.15, "RPBE": 0.21}}, "rise_of_the_top_from_the_clean_face_eV": {"rev-vdW-DF2": 0.84, "r²SCAN+rVV10": 0.93, "optB88-vdW": 0.73, "RPBE": 1.16, "range": "0.43 eV, 47% of their mean size (0.20 eV without RPBE)", "signs": "agree"}, "rates": {"about": "By transition-state theory, at kT/h over the highest in free energy of the top and the two sides, with no tunnelling, diffusion or count of equivalent paths. Where two fragments meet, a constant is per site, and is to be multiplied by both coverages. The adsorbate's atoms vibrate harmonically on a rigid slab, with imaginary modes and those under 50 cm⁻¹ raised to that, which understates the entropy of what is loosely bound. They leave out the layer's own vibrations and the entropy of its arrangements. The products apart have no energy here, so no rise to them is counted.", "°C": [200, 300, 400], "forward": {"rev-vdW-DF2_zero_point_change_to_the_top_eV": -0.14, "rev-vdW-DF2_prefactor_over_the_top_at_300_°C_per_s": "1.7e+12", "log10_rate_constant_per_s": {"rev-vdW-DF2": [6.0, 7.1, 7.9], "r²SCAN+rVV10": [5.9, 7.1, 7.9], "optB88-vdW": [5.0, 6.3, 7.2], "RPBE": [2.5, 4.2, 5.4], "range": [3.5, 2.9, 2.5], "range_without_RPBE": [1.0, 0.8, 0.7]}}, "from_the_gas": {"about": "Of an ideal gas that is trapped at every collision, and then either leaves or takes this step, on 15 sites a nm². It assumes a free way to where the path begins, which may be a ready hole in the layer, so the real chance may be orders of magnitude lower.", "collisions_per_site_and_s_at_10_Pa": [10000.0, 9500.0, 8700.0], "log10_chance_per_collision_if_the_way_in_is_free": {"rev-vdW-DF2": [-0.6, -1.3, -1.8], "r²SCAN+rVV10": [0.0, -0.2, -0.7], "optB88-vdW": [-0.6, -1.4, -1.9], "RPBE": [-19.6, -17.1, -15.3], "range": [19.6, 16.9, 14.6], "range_without_RPBE": [0.6, 1.2, 1.2]}}}, "in_rev-vdW-DF2": {"apart": {"(CH3)2NNH2*": "N to 1 Ru (×2)", "H*": "H to 3 Ru"}, "along_the_path": {"before": {"eV_against_the_top_on_the_structures_mesh": -0.59, "parting_C1–H3_Å": 1.1, "bonded": "N to 1 Ru (×2)"}, "top": {"eV_against_the_top_on_the_structures_mesh": 0.0, "parting_C1–H3_Å": 1.44, "bonded": "C to 1 Ru; H to 1 Ru; N to 1 Ru (×2)"}, "after": {"eV_against_the_top_on_the_structures_mesh": -1.0, "parting_C1–H3_Å": 2.62, "bonded": "C to 1 Ru; H to 3 Ru; N to 1 Ru (×2)"}}, "at_the_top": {"bonds_to_the_slab_Å": {"C1–Ru(s)": [2.29], "H3–Ru(s)": [1.67], "N5–Ru(s)": [2.33], "N10–Ru(s)": [2.18]}, "own_bonds_Å": {"C1–N5": 1.47, "N5–C6": 1.47, "N5–N10": 1.46}, "bader_charge_e": -0.02, "bader_charges_e": {"C1": 0.15, "N5": -0.65, "C6": 0.29, "N10": -0.68}, "work_function_eV": {"the_layer_alone": 3.76, "with_it": 3.25}, "wavenumbers_cm-1": "960i 128 141 148 205 275 302 334 422 450 499 566 597 769 783 933 1013 1027 1093 1112 1174 1194 1272 1376 1394 1423 1435 1531 1904 2831 2888 2994 3005 3050 3190 3291", "to_the_nearest_spectators_Å": ["H8–H(l) 2.10", "H4–H(l) 2.22", "H2–H(l) 2.22"], "structure_Å": "C1 0.00 0.00 2.11; H2 -0.53 -0.30 3.04; H3 -0.95 -0.81 1.39; H4 0.12 1.09 2.15; N5 1.34 -0.61 2.08; C6 2.14 -0.29 3.27; H7 3.11 -0.79 3.19; H8 2.30 0.79 3.30; H9 1.61 -0.62 4.19; N10 1.13 -2.06 1.99; H11 0.45 -2.37 2.71; H12 2.03 -2.52 2.15; Ru(s) -0.66 -0.07 -0.08; Ru(s) 2.06 -0.11 -0.08; Ru(s) 0.72 -2.46 -0.12; H(l) 2.67 2.73 2.57; H(l) -1.96 1.77 2.55; H(l) -1.88 -1.82 3.95"}}, "notes": ["Some of the clean face's values are from a cell of another width.", "In RPBE the reactant lies above the free molecule at this structure, so barriers and rates from that state mean little there."], "doubts": ["The barrier to getting through the layer from the gas has no estimate here, and may be what limits this step."], "run_times": ["a search for a fragment's layers with the learned potential PET-MAD (244 atoms): 4,527 s on 16 vCPUs (AMD EPYC).", "anneals by molecular dynamics, and relaxations with a learned potential, and not DFT (148 atoms): 138 s on one shared H100.", "relaxations with a learned potential, and not DFT (148 atoms): 2 s on one shared H100.", "rev-vdW-DF2 relaxation of a slab in our DFT code, 4 runs (148 atoms): 525 to 856 s each on 16 vCPUs (AMD EPYC).", "rev-vdW-DF2 single point on a slab in our DFT code, with a search for lower electronic states, 4 runs (148 to 160 atoms): 71 to 1,197 s each on 16 vCPUs (AMD EPYC).", "a search for a fragment's poses with the learned potential PET-MAD (112 atoms): 613 s on 16 vCPUs (AMD EPYC).", "a search for a step's saddles with the learned potential PET-MAD, 2 runs (112 to 160 atoms): 1,341 to 2,723 s each on 16 vCPUs (AMD EPYC, Intel Xeon).", "a search for a fragment's poses among spectators with the learned potential PET-MAD (160 atoms): 774 s on 16 vCPUs (AMD EPYC).", "rev-vdW-DF2 search for a saddle and its ends in our DFT code, with the learned potential PET-MAD choosing the steps (160 atoms): 3,028 s on 16 vCPUs (AMD EPYC).", "r²SCAN+rVV10 single point on a slab in our DFT code, with a search for lower electronic states, 2 runs (148 to 160 atoms): 302 to 371 s each on 16 vCPUs (AMD EPYC).", "optB88-vdW single point on a slab in our DFT code, with a search for lower electronic states, 2 runs (148 to 160 atoms): 160 to 262 s each on 16 vCPUs (AMD EPYC, Intel Xeon).", "RPBE single point on a slab in our DFT code, with a search for lower electronic states, 2 runs (148 to 160 atoms): 97 to 185 s each on 16 vCPUs (AMD EPYC, Intel Xeon).", "rev-vdW-DF2 force constants of an adsorbate by finite differences in our DFT code, 2 runs (160 atoms): 1,894 to 2,299 s each on 16 vCPUs (AMD EPYC, Intel Xeon)."]}